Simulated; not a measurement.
{"series": "Core levels of the compounds M(OEt)3, as free molecules", "what_changes": "the central atom M", "about": "These values are gathered from the members' own records, and the series may have further members that aren't given here. A pair of members is compared in the methods that have both. The methods disagree on it if two put it in opposite orders, each by more than any stated margin, and it's otherwise too close to tell if one is within that margin. Signs are counted likewise. A percentage is null where the mean size is within the margin. Agreement between methods doesn't show that they're right.", "quantities": [{"quantity": "C 1s binding energy from the vacuum level, in eV", "methods_and_checks": ["Plane-wave PAW DFT in VASP 6.6.1, as the difference of total energies with and without a core hole, corrected on a surface for the hole's periodic images. Each functional takes the same structure, which r²SCAN+rVV10 in our DFT code relaxed, mostly from a learned potential's proposal. Each element's binding energies are tied to one measured line, so the functionals' agreement on their size shows little, and it's their changes between members that test them. The runs have a frozen core, and on our test molecules r²SCAN's 2p shifts of Al, Si, P and S were on average 6 to 7% larger than all-electron PySCF's, by up to 0.6 eV, and some metals' were off by as large a share or more. A small shift whose initial- and final-state parts nearly cancel can be off by a larger one. A member with unlike atoms of an element gives the sort that its note names. Unless the quantity names an element, that atom can be of another element from one member to the next, as the one that binds comes first. Outside metals each face has its own zero, its vacuum level, so a change of binding energy between faces includes that of their potentials, and spectra wouldn't show it as it stands. Members can differ in their site and coverage, and their own records have the known errors."], "members": [{"member": "B(OEt)3", "note": "1s of C bonded to 3 H and C", "r²SCAN": 290.51, "HSE06": 290.52, "RPBE": 290.46, "PBEsol": 290.53}, {"member": "Al(OEt)3", "note": "1s of C bonded to 3 H and C; its sort is unchecked against measurements", "r²SCAN": 290.5, "HSE06": 290.52, "RPBE": 290.45, "PBEsol": 290.52}, {"member": "P(OEt)3", "note": "1s of C bonded to 3 H and C", "r²SCAN": 290.67, "HSE06": 290.67, "RPBE": 290.62, "PBEsol": 290.69}, {"member": "As(OEt)3", "note": "1s of C bonded to 3 H and C; its sort is unchecked against measurements", "r²SCAN": 290.57, "HSE06": 290.57, "RPBE": 290.52, "PBEsol": 290.59}, {"member": "Sb(OEt)3", "note": "1s of C bonded to 3 H and C; its sort is unchecked against measurements", "r²SCAN": 290.44, "HSE06": 290.44, "RPBE": 290.38, "PBEsol": 290.47}], "agreement": {"margin": 0.1, "all methods": {"on_each_member's_sign": {"agree": 5, "disagree": 0}, "on_each_pair's_order": {"agree": 4, "disagree": 0, "too_close_to_tell": 6}}, "HSE06 against r²SCAN": {"on_each_member's_sign": {"agree": 5, "disagree": 0}, "on_each_pair's_order": {"agree": 4, "disagree": 0, "too_close_to_tell": 6}, "mean_difference": 0.006, "mean_absolute_difference_as_percent_of_the_mean_size": 0.0, "mean_absolute_difference_in_changes_between_members_as_percent_of_their_mean_size": 9.4}, "RPBE against r²SCAN": {"on_each_member's_sign": {"agree": 5, "disagree": 0}, "on_each_pair's_order": {"agree": 4, "disagree": 0, "too_close_to_tell": 6}, "mean_difference": -0.052, "mean_absolute_difference_as_percent_of_the_mean_size": 0.0, "mean_absolute_difference_in_changes_between_members_as_percent_of_their_mean_size": 3.8}, "PBEsol against r²SCAN": {"on_each_member's_sign": {"agree": 5, "disagree": 0}, "on_each_pair's_order": {"agree": 4, "disagree": 0, "too_close_to_tell": 6}, "mean_difference": 0.022, "mean_absolute_difference_as_percent_of_the_mean_size": 0.0, "mean_absolute_difference_in_changes_between_members_as_percent_of_their_mean_size": 3.8}}}, {"quantity": "O 1s binding energy from the vacuum level, in eV", "methods_and_checks": ["Plane-wave PAW DFT in VASP 6.6.1, as the difference of total energies with and without a core hole, corrected on a surface for the hole's periodic images. Each functional takes the same structure, which r²SCAN+rVV10 in our DFT code relaxed, mostly from a learned potential's proposal. Each element's binding energies are tied to one measured line, so the functionals' agreement on their size shows little, and it's their changes between members that test them. The runs have a frozen core, and on our test molecules r²SCAN's 2p shifts of Al, Si, P and S were on average 6 to 7% larger than all-electron PySCF's, by up to 0.6 eV, and some metals' were off by as large a share or more. A small shift whose initial- and final-state parts nearly cancel can be off by a larger one. A member with unlike atoms of an element gives the sort that its note names. Unless the quantity names an element, that atom can be of another element from one member to the next, as the one that binds comes first. Outside metals each face has its own zero, its vacuum level, so a change of binding energy between faces includes that of their potentials, and spectra wouldn't show it as it stands. Members can differ in their site and coverage, and their own records have the known errors."], "members": [{"member": "B(OEt)3", "note": "1s of O bonded to B and C", "r²SCAN": 537.93, "HSE06": 537.93, "RPBE": 537.82, "PBEsol": 538.04}, {"member": "Al(OEt)3", "note": "1s of O bonded to C and Al; its sort is unchecked against measurements", "r²SCAN": 537.22, "HSE06": 537.19, "RPBE": 537.1, "PBEsol": 537.33}, {"member": "P(OEt)3", "note": "1s of O bonded to C and P", "r²SCAN": 537.74, "HSE06": 537.71, "RPBE": 537.6, "PBEsol": 537.83}, {"member": "As(OEt)3", "note": "1s of O bonded to C and As; its sort is unchecked against measurements", "r²SCAN": 537.34, "HSE06": 537.32, "RPBE": 537.21, "PBEsol": 537.45}, {"member": "Sb(OEt)3", "note": "1s of O bonded to C and Sb; its sort is unchecked against measurements", "r²SCAN": 536.96, "HSE06": 536.93, "RPBE": 536.84, "PBEsol": 537.1}], "agreement": {"margin": 0.1, "all methods": {"on_each_member's_sign": {"agree": 5, "disagree": 0}, "on_each_pair's_order": {"agree": 10, "disagree": 0}}, "HSE06 against r²SCAN": {"on_each_member's_sign": {"agree": 5, "disagree": 0}, "on_each_pair's_order": {"agree": 10, "disagree": 0}, "mean_difference": -0.022, "mean_absolute_difference_as_percent_of_the_mean_size": 0.0, "mean_absolute_difference_in_changes_between_members_as_percent_of_their_mean_size": 2.8}, "RPBE against r²SCAN": {"on_each_member's_sign": {"agree": 5, "disagree": 0}, "on_each_pair's_order": {"agree": 10, "disagree": 0}, "mean_difference": -0.124, "mean_absolute_difference_as_percent_of_the_mean_size": 0.0, "mean_absolute_difference_in_changes_between_members_as_percent_of_their_mean_size": 2.8}, "PBEsol against r²SCAN": {"on_each_member's_sign": {"agree": 5, "disagree": 0}, "on_each_pair's_order": {"agree": 10, "disagree": 0}, "mean_difference": 0.112, "mean_absolute_difference_as_percent_of_the_mean_size": 0.0, "mean_absolute_difference_in_changes_between_members_as_percent_of_their_mean_size": 4.1}}}]}